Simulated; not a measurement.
{"formula": "Ba2PrSbO6", "space_group": "Fm-3m", "property": "orbital make-up of the electronic states", "method": {"name": "r²SCAN, with Löwdin's projections of the states", "program": "our DFT code", "known_error": "In our tests on 61 crystals, our DFT code and VASP agreed within 0.05 eV on a centre and 1 point on a share nine times in ten, but another choice of orbitals often changes a share by 10 to 60% of itself, and typically moves a centre by 0.1 eV, or by 0.3 for an early metal's d and 0.7 for a metal's p."}, "notes": ["Our DFT code projects the states on free atoms' orbitals, made orthogonal by Löwdin's method, and our own script averages over energy, so counts and shares are approximate.", "A shell's centre is the mean energy of the middle 80% of its filled states, over all its element's atoms, and its marks are the means around their 10% and 90% points. Its count includes its share of the bonds, so a formally empty shell has one too.", "What a shell has below the lowest energy that is counted, as in the 2s bands of N, O and F, is left out, so its count can be short.", "Energies are from the valence-band top, and states are counted down to −12 eV, or −17 for Ba 5p and Sb 5s. A shell may have gaps between its marks, so its centre is a mean and needn't be a level. Weight in a distant band can pull a mark far out, and the centre too.", "The shares of the highest filled and the lowest empty state are means over any states that are degenerate with them. Those within 0.3 eV can differ, since a flatter band nearby can outweigh that state.", "The rest of the states lies in shells that aren't named, such as most elements' outer s, or in no orbital, as between the atoms. At the lowest empty state it is so large that the named shells are a poor description. Most metals' empty p shells aren't projected on, so their neighbours' counts and shares take in part of that weight.", "The empty d shell of Ba is projected on for the shares, and not for the counts.", "The d shells of Ba and Pr are wide enough to take in part of the neighbours' states, so their weight in the filled states can be too high.", "These states are calculated without spin–orbit coupling, which would split Ba 5p and Sb 5p.", "The remaining notes are on the crystal's structure and ground state.", "A real form can lie above another if it is made at high pressure or temperature. DFT can also misrank two forms, as r²SCAN puts rutile above anatase, and hcp Co above bcc.", "Pr is calculated as trivalent, with its 4f electrons held in the core, so their moment and levels are left out. Its PAW file is pslibrary's, regenerated with an added f projector that was set by agreement with VASP.", "Pr's filled 4f level can really lie above the anions' bands, and narrow the gap greatly.", "The gap in r²SCAN is usually too narrow, unless a real 4f level lies inside it.", "The ground state's values with spin–orbit coupling are our DFT code's without it, plus the changes that VASP finds in r²SCAN, since our DFT code can't add it with our PAW files that hold 4f electrons in the core."], "caution": "The crystal's structure or ground state is in some doubt; see the notes after the results.", "structure": {"cell": {"a": 8.639}, "sites": [["Ba", "8c", 0.25, 0.25, 0.25], ["Pr", "4a", 0, 0, 0], ["Sb", "4b", 0.5, 0.5, 0.5], ["O", "24e", 0.2699, 0, 0]], "relaxed_in": "r²SCAN", "starting_structure": "a calculated one from the Materials Project"}, "values": {"filled_shells": {"Ba 5p": {"electrons_per_atom": 5.9, "centre_eV": -11.06, "lower_mark_eV": -11.2, "upper_mark_eV": -10.9}, "Pr 5d": {"electrons_per_atom": 1.5, "centre_eV": -2.33, "lower_mark_eV": -6.5, "upper_mark_eV": -1.1}, "Sb 5s": {"electrons_per_atom": 0.7, "centre_eV": -6.96, "lower_mark_eV": -10.0, "upper_mark_eV": -6.7}, "Sb 5p": {"electrons_per_atom": 1.1, "centre_eV": -3.8, "lower_mark_eV": -4.2, "upper_mark_eV": -3.1}, "O 2p": {"electrons_per_atom": 5.1, "centre_eV": -1.55, "lower_mark_eV": -4.0, "upper_mark_eV": -0.4}}, "shares_within_0.3_eV_of_the_valence_band_top_percent": {"O 2p": 96, "Ba 5d": 2, "the rest": 2}, "shares_within_0.3_eV_of_the_conduction_band_bottom_percent": {"Ba 5d": 32, "Sb 5s": 15, "O 2p": 13, "Pr 5d": 5, "the rest": 35}, "shares_of_the_highest_filled_state_percent": {"O 2p": 99, "the rest": 1}, "shares_of_the_lowest_empty_state_percent": {"Sb 5s": 15, "O 2p": 14, "the rest": 71}}, "ground_state": {"method": "r²SCAN", "program": "our DFT code", "energy_above_hull_meV_per_atom": 8, "magnetic_order_without_4f_moments": "none"}, "notes_on_the_results": {"notes": ["The highest energy at which Ba 5p holds most of the states is −10.88 eV, and the next band begins 3.50 eV above that.", "The remaining notes are on the crystal's structure and ground state.", "The crystal lies 8 meV per atom above another structure of this formula, one from the Materials Project in space group R-3."]}, "run_times": {"this_property": ["Our DFT code, r²SCAN single point with density of states, 2 runs (10 atoms, 5×5×5 k-mesh, 11×11×11 k-mesh for the density of states): 7 to 14 s each on 16 vCPUs (AMD EPYC).", "Of these, the runs added for the analysis of the shells (methods run: r²SCAN) used 3.7 vCPU-minutes.", "Of these, the runs added for the analysis of the band edges (methods run: r²SCAN) used 1.9 vCPU-minutes.", "A calculation may also rest on runs that weren't added for it."]}}